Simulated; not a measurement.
{"formula": "Sr9Sn3O2", "space_group": "P-3m1", "property": "relaxed structure and formation energy", "method": {"name": "r²SCAN", "program": "dft", "known_error": "On alloys and other crystals with few anions or none in our tests, it missed measured formation enthalpies by 0.05 eV per atom and volumes by 1.5% on average. Its competing phases and elements may have used one too. Put on one zero, their energies agreed within 0.13 meV per atom in nine of ten, but about one magnetic run in fifty ended in another state."}, "notes": ["A learned potential took the relaxation's first steps, and DFT finished it. No distortion of lower symmetry was looked for, except any that an order of spins or orbitals brings, so the crystal may be unstable against one.", "The values with spin–orbit coupling rest on a further run, with no atom moved. All the others leave it out.", "The hull is built from a list of measured and predicted phases of these elements, in the same method. Most of those were relaxed by a learned potential and then loosely by DFT, which in a few left the potential's cell as it was.", "A label such as Sr1 counts that element's sites, in the structure's order.", "Our list of phases has no other structure of this formula, so none was compared.", "Its two gaps alone don't show whether spin–orbit coupling has inverted the bands."], "caution": "Some of these results are doubtful; see the notes after them.", "values": {"formation_energy_eV_per_atom": -1.325, "energy_above_hull_meV_per_atom": 49, "cohesive_energy_eV_per_atom": 3.58, "band_gap_eV": 0.16, "gap_is_direct": false, "least_direct_gap_eV": 0.22, "density_g_per_cm3": 4.57, "volume_Å3_per_atom": 30.55, "magnetic_order": "none", "formation_energy_with_spin_orbit_eV_per_atom": -1.325, "band_gap_with_spin_orbit_eV": 0.11, "least_direct_gap_with_spin_orbit_eV": 0.11, "dimensions_of_bonding": 3, "is_polar": false, "nearest_neighbours_Å": {"Sr–O": 2.55, "Sr–Sn": 3.68}, "neighbours": {"Sr1": "2 O at 2.59 Å (180° apart), 8 Sr (4 at 3.63 and 4 at 3.69 Å) and 4 Sn (2 at 3.68 and 2 at 3.69 Å)", "Sr2": "1 O at 2.55 Å, 4 Sr (2 at 3.60 and 2 at 3.63 Å) and 4 Sn (1 at 3.68, 2 at 3.69 and 1 at 3.72 Å)", "Sn1": "12 Sr (6 at 3.68 and 6 at 3.69 Å) [cuboctahedron]", "Sn2": "12 Sr (3 at 3.68, 6 at 3.69 and 3 at 3.72 Å) [cuboctahedron]", "O": "6 Sr (3 at 2.55 and 3 at 2.59 Å) [OSr₆ octahedron]"}, "lowest_mixture_of_other_formulas": [{"formula": "Sr3SnO", "space_group": "Pm-3m", "share_of_atoms": 0.714, "formation_energy_eV_per_atom": -1.698, "structure_is_from": "the Materials Project"}, {"formula": "Sr2Sn", "space_group": "Pnma", "share_of_atoms": 0.214, "formation_energy_eV_per_atom": -0.753, "structure_is_from": "the Materials Project"}, {"formula": "Sr", "share_of_atoms": 0.071}], "energy_above_that_mixture_meV_per_atom": 49}, "structure": {"cell": {"a": 7.385, "c": 9.053}, "sites": [["Sr", "3e", 0.5, 0, 0], ["Sr", "6i", 0.1709, 0.8291, 0.327], ["Sn", "1a", 0, 0, 0], ["Sn", "2d", "1/3", "2/3", 0.6682], ["O", "2d", "1/3", "2/3", 0.1629]], "relaxed_in": "r²SCAN", "before_relaxation": {"source": "a calculated one from the Alexandria database", "space_group": "P-3m1", "cell": {"a": 7.434, "c": 9.107}, "sites": [["Sr", "3e", 0.5, 0, 0], ["Sr", "6i", 0.1707, 0.8293, 0.3273], ["Sn", "1a", 0, 0, 0], ["Sn", "2d", "1/3", "2/3", 0.6677], ["O", "2d", "1/3", "2/3", 0.1633]]}}, "notes_on_the_results": {"notes": ["With a gap as narrow as this crystal's, r²SCAN can put the wrong valley lowest, as it does in Ge.", "The formation energy is relative to fcc Sr (ferromagnetic in r²SCAN, unlike the real metal; the moments lower it by about 8 meV per atom), grey Sn and O₂ molecules.", "The relaxed crystal is itself among the listed phases, one from Alexandria.", "No moments survive from a start with parallel spins.", "The band gap is indirect, from H to Γ. The least direct gap lies at Γ.", "In r²SCAN, a gap as narrow as this crystal's is often half the real one, or less."]}, "run_times": {"relaxation_and_ground_state": ["The learned potential PET-MAD, first guess at the structure, which DFT may not use (14 atoms): 10 s on 4 vCPUs (Intel Xeon).", "r²SCAN single point, 5 runs (14 atoms): from 7 s (4×4×4 k-mesh, light settings) to 18 s (18 k-points, spin-polarised) on 4 vCPUs (AMD EPYC), summing to 61 s.", "r²SCAN relaxation (14 atoms, 4×4×4 k-mesh, 4 steps): 7 s on 16 vCPUs (AMD EPYC).", "r²SCAN single point with band energies (14 atoms, 72 k-points, bands at 39 k-points): 8 s on 16 vCPUs (AMD EPYC).", "r²SCAN single point with band energies, 2 runs (14 atoms, 72 k-points): 12 s (bands at 3 k-points) and 13 s (bands at 7 k-points) on 4 vCPUs (AMD EPYC).", "r²SCAN+SOC single point with band energies, 2 runs (14 atoms, 36 k-points): 12 s (bands at 8 k-points) and 20 s (with a search for the band edges over many further k-points) on 16 vCPUs (AMD EPYC).", "Together these used 19 vCPU-minutes."]}}